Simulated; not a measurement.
{"formula": "C20H16Cd2N10O16", "space_group": "P-1", "property": "electric field gradients and quadrupole couplings", "method": {"name": "r²SCAN+rVV10", "program": "dft", "known_error": "In our tests on 74 crystals, 83 quadrupole couplings of various elements lay typically 10% from the measured ones, and within 25% four times in five, though small ones can be far off."}, "notes": ["The gradients are for atoms at rest. Vzz is the tensor's principal value of largest size. A coupling is the size of eQVzz/h, for the isotope's tabulated quadrupole moment Q (Stone, IAEA, INDC(NDS)-0833, 2021). A site's number counts its element's sites in the structure's order.", "Our tests had no ²H, and no ¹⁴N in a molecule. Where water or a CH₃, NH₃ or NH₄ group turns, a measured coupling is an average, and can be far smaller.", "The remaining notes are on the crystal's structure and ground state.", "The gap in r²SCAN+rVV10 is typically 20 to 30% too narrow, by our tests."], "caution": "Some of these results are doubtful; see the notes after them.", "structure": {"cell": {"a": 4.744, "b": 10.166, "c": 13.267, "alpha": 101.53, "beta": 95.38, "gamma": 94.33}, "sites": [["Cd", "2i", 0.2123, 0.1434, 0.0784], ["C", "2i", 0.0176, 0.6244, 0.7353], ["C", "2i", 0.0073, 0.7927, 0.1486], ["C", "2i", 0.0431, 0.1703, 0.6353], ["C", "2i", 0.1403, 0.7414, 0.3213], ["C", "2i", 0.1744, 0.1128, 0.7998], ["C", "2i", 0.1542, 0.7178, 0.2159], ["C", "2i", 0.2041, 0.0996, 0.6959], ["C", "2i", 0.3282, 0.0199, 0.8541], ["C", "2i", 0.3342, 0.2805, 0.3165], ["C", "2i", 0.4383, 0.427, 0.4932], ["O", "2i", 0.0398, 0.7777, 0.0535], ["O", "2i", 0.1006, 0.7975, 0.5278], ["O", "2i", 0.2285, 0.9827, 0.9315], ["O", "2i", 0.2751, 0.5525, 0.0851], ["O", "2i", 0.271, 0.0947, 0.493], ["O", "2i", 0.4456, 0.693, 0.9362], ["O", "2i", 0.4513, 0.0227, 0.1802], ["O", "2i", 0.4945, 0.4214, 0.7624], ["N", "2i", 0.0595, 0.4435, 0.36], ["N", "2i", 0.0724, 0.1545, 0.5268], ["N", "2i", 0.1455, 0.2735, 0.2344], ["N", "2i", 0.2852, 0.3818, 0.3912], ["N", "2i", 0.324, 0.6114, 0.177], ["H", "2i", 0.1927, 0.6011, 0.7846], ["H", "2i", 0.2619, 0.6854, 0.3676], ["H", "2i", 0.2926, 0.4188, 0.5512], ["H", "2i", 0.3468, 0.0306, 0.6604], ["H", "2i", 0.3079, 0.7098, 0.9873], ["H", "2i", 0.3925, 0.6388, 0.5017], ["H", "2i", 0.4803, 0.3928, 0.0596], ["H", "2i", 0.499, 0.2146, 0.3241]], "relaxed_in": "r²SCAN+rVV10", "starting_structure": "a measured one from the Crystallography Open Database"}, "values": {"sites": {"Cd": {"Vzz_1e21_V_per_m2": -6.6, "asymmetry": 0.66}, "C1": {"Vzz_1e21_V_per_m2": -2.64, "asymmetry": 0.46}, "C2": {"Vzz_1e21_V_per_m2": 3.21, "asymmetry": 0.5}, "C3": {"Vzz_1e21_V_per_m2": 2.69, "asymmetry": 0.74}, "C4": {"Vzz_1e21_V_per_m2": 3.98, "asymmetry": 0.22}, "C5": {"Vzz_1e21_V_per_m2": 1.15, "asymmetry": 0.88}, "C6": {"Vzz_1e21_V_per_m2": 2.96, "asymmetry": 0.46}, "C7": {"Vzz_1e21_V_per_m2": 4.13, "asymmetry": 0.21}, "C8": {"Vzz_1e21_V_per_m2": 3.74, "asymmetry": 0.38}, "C9": {"Vzz_1e21_V_per_m2": -2.37, "asymmetry": 0.39}, "C10": {"Vzz_1e21_V_per_m2": 3.62, "asymmetry": 0.48}, "O1": {"Vzz_1e21_V_per_m2": -13.2, "asymmetry": 0.8, "isotope": "17O", "quadrupole_coupling_size_MHz": 8.16, "highest_NQR_line_MHz": 2.23}, "O2": {"Vzz_1e21_V_per_m2": -21.4, "asymmetry": 0.8, "isotope": "17O", "quadrupole_coupling_size_MHz": 13.3, "highest_NQR_line_MHz": 3.62}, "O3": {"Vzz_1e21_V_per_m2": -14.0, "asymmetry": 0.57, "isotope": "17O", "quadrupole_coupling_size_MHz": 8.66, "highest_NQR_line_MHz": 2.46}, "O4": {"Vzz_1e21_V_per_m2": -21.4, "asymmetry": 0.8, "isotope": "17O", "quadrupole_coupling_size_MHz": 13.2, "highest_NQR_line_MHz": 3.62}, "O5": {"Vzz_1e21_V_per_m2": -22.2, "asymmetry": 0.69, "isotope": "17O", "quadrupole_coupling_size_MHz": 13.7, "highest_NQR_line_MHz": 3.82}, "O6": {"Vzz_1e21_V_per_m2": -13.2, "asymmetry": 0.78, "isotope": "17O", "quadrupole_coupling_size_MHz": 8.17, "highest_NQR_line_MHz": 2.24}, "O7": {"Vzz_1e21_V_per_m2": -11.6, "asymmetry": 0.59, "isotope": "17O", "quadrupole_coupling_size_MHz": 7.16, "highest_NQR_line_MHz": 2.03}, "O8": {"Vzz_1e21_V_per_m2": -21.6, "asymmetry": 0.76, "isotope": "17O", "quadrupole_coupling_size_MHz": 13.4, "highest_NQR_line_MHz": 3.68}, "N1": {"Vzz_1e21_V_per_m2": -8.89, "asymmetry": 0.79, "Vzz_axis": "at 33° to its shortest bond (to C)", "isotope": "14N", "quadrupole_coupling_size_MHz": 4.39, "highest_NQR_line_MHz": 4.16}, "N2": {"Vzz_1e21_V_per_m2": -2.22, "asymmetry": 0.3, "Vzz_axis": "at 59° to its shortest bond (to O)", "isotope": "14N", "quadrupole_coupling_size_MHz": 1.1, "highest_NQR_line_MHz": 0.905}, "N3": {"Vzz_1e21_V_per_m2": -5.25, "asymmetry": 0.43, "Vzz_axis": "at 53° to its shortest bond (to C)", "isotope": "14N", "quadrupole_coupling_size_MHz": 2.59, "highest_NQR_line_MHz": 2.22}, "N4": {"Vzz_1e21_V_per_m2": -5.83, "asymmetry": 0.64, "Vzz_axis": "at 90° to its shortest bond (to C)", "isotope": "14N", "quadrupole_coupling_size_MHz": 2.88, "highest_NQR_line_MHz": 2.62}, "N5": {"Vzz_1e21_V_per_m2": -2.27, "asymmetry": 0.36, "Vzz_axis": "at 61° to its shortest bond (to O)", "isotope": "14N", "quadrupole_coupling_size_MHz": 1.12, "highest_NQR_line_MHz": 0.941}, "H1": {"Vzz_1e21_V_per_m2": 2.77, "asymmetry": 0.06, "isotope": "2H", "quadrupole_coupling_size_MHz": 0.191, "highest_NQR_line_MHz": 0.146}, "H2": {"Vzz_1e21_V_per_m2": 2.95, "asymmetry": 0.04, "isotope": "2H", "quadrupole_coupling_size_MHz": 0.204, "highest_NQR_line_MHz": 0.155}, "H3": {"Vzz_1e21_V_per_m2": 2.6, "asymmetry": 0.07, "isotope": "2H", "quadrupole_coupling_size_MHz": 0.18, "highest_NQR_line_MHz": 0.138}, "H4": {"Vzz_1e21_V_per_m2": 2.79, "asymmetry": 0.03, "isotope": "2H", "quadrupole_coupling_size_MHz": 0.193, "highest_NQR_line_MHz": 0.146}, "H5": {"Vzz_1e21_V_per_m2": 3.2, "asymmetry": 0.11, "isotope": "2H", "quadrupole_coupling_size_MHz": 0.221, "highest_NQR_line_MHz": 0.172}, "H6": {"Vzz_1e21_V_per_m2": 2.6, "asymmetry": 0.09, "isotope": "2H", "quadrupole_coupling_size_MHz": 0.18, "highest_NQR_line_MHz": 0.139}, "H7": {"Vzz_1e21_V_per_m2": 3.75, "asymmetry": 0.11, "isotope": "2H", "quadrupole_coupling_size_MHz": 0.259, "highest_NQR_line_MHz": 0.201}, "H8": {"Vzz_1e21_V_per_m2": 2.86, "asymmetry": 0.08, "isotope": "2H", "quadrupole_coupling_size_MHz": 0.197, "highest_NQR_line_MHz": 0.152}}}, "ground_state": {"method": "r²SCAN+rVV10", "program": "dft", "energy_above_hull_meV_per_atom": 388, "magnetic_order": "none"}, "notes_on_the_results": {"notes": ["By Löwdin's projections, N1's p orbital along the axis of Vzz holds 1.54 electrons, and the two across it 1.12 each on average; N3's p orbital along the axis of Vzz holds 1.56 electrons, and the two across it 1.23 each on average; N4's p orbital along the axis of Vzz holds 1.44 electrons, and the two across it 1.14 each on average. These counts move charge from anions to cations, so they compare only between sites with like neighbours, and to about 0.03 electron. In our tests such counts followed large changes of a gradient, but not always those of about 10%.", "Where the asymmetry is near 1, Vzz's sign and axis say little.", "The remaining notes are on the crystal's structure and ground state.", "Its volume ends 6% smaller than in the measured structure from which it began. The calculation leaves out thermal and zero-point expansion."]}, "run_times": {"this_property": ["r²SCAN+rVV10 single point with electric field gradients (64 atoms, 72 k-points): 37 s on 16 vCPUs (AMD EPYC).", "r²SCAN+rVV10 single point (64 atoms, 72 k-points): 59 s on 16 vCPUs (AMD EPYC).", "Together these used 26 vCPU-minutes."]}}